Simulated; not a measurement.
{"formula": "Cr4Rh3Pt", "space_group": "Pmma", "property": "orbital make-up of the electronic states", "method": {"name": "r²SCAN, with Löwdin's projections of the states", "program": "our DFT code", "known_error": "In our tests on 61 crystals, our DFT code and VASP agreed within 0.05 eV on a centre and 1 point on a share nine times in ten, but another choice of orbitals often changes a share by 10 to 60% of itself, and typically moves a centre by 0.1 eV, or by 0.3 for an early metal's d and 0.7 for a metal's p."}, "notes": ["Our DFT code projects the states on free atoms' orbitals, made orthogonal by Löwdin's method, and our own script averages over energy, so counts and shares are approximate.", "A shell's centre is the mean energy of the middle 80% of its filled states, over all its element's atoms, and its marks are the means around their 10% and 90% points. Its count includes its share of the bonds, so a formally empty shell has one too.", "Energies are from the Fermi level, and states are counted down to −12 eV, or −17 for Cr 3d. A shell may have gaps between its marks, so its centre is a mean and needn't be a level. Weight in a distant band can pull a mark far out, and the centre too.", "Densities of states are of both spins, and are converged to about 5%, except beside narrow peaks and in dips. Those at the Fermi level are averaged over about 0.1 eV, so beside a steep edge they take in its tail.", "The rest of the states lies in shells that aren't named, such as most elements' outer s, or in no orbital, as between the atoms. Most metals' empty p shells aren't projected on, so their neighbours' counts and shares take in part of that weight.", "These states are calculated without spin–orbit coupling, which would split Pt 5d.", "The remaining notes are on the crystal's structure and ground state.", "r²SCAN puts the magnetic metals Cr, Fe and Co too low in energy beside many of their compounds, so one that has been made can seem unstable, most of all where that element is among its competing phases.", "r²SCAN can give a metal moments that are too large, or that the real one lacks, and can choose the wrong order.", "r²SCAN's large moments on Cr made several metals' volumes over 5% too large in our tests."], "structure": {"cell": {"a": 8.714, "b": 5.463, "c": 4.635}, "sites": [["Cr", "4g", 0, 0.2484, 0], ["Cr", "4k", 0.25, 0.2468, 0.3495], ["Rh", "2c", 0, 0, 0.5], ["Rh", "2e", 0.25, 0, 0.8542], ["Rh", "2f", 0.25, 0.5, 0.8557], ["Pt", "2d", 0, 0.5, 0.5]], "relaxed_in": "r²SCAN", "starting_structure": "a calculated one from the Alexandria database"}, "values": {"filled_shells": {"Cr 3d": {"electrons_per_atom": 4.9, "centre_eV": -2.09, "lower_mark_eV": -4.6, "upper_mark_eV": -0.6}, "Rh 4d": {"electrons_per_atom": 8.3, "centre_eV": -2.89, "lower_mark_eV": -4.9, "upper_mark_eV": -0.9}, "Pt 5d": {"electrons_per_atom": 8.9, "centre_eV": -4.12, "lower_mark_eV": -5.5, "upper_mark_eV": -1.5}}, "states_at_the_fermi_level_per_eV_per_atom": 0.87, "mean_states_per_eV_per_atom_in_ranges_from_the_fermi_level": {"−1.5 to 0 eV": 1.27, "−0.3 to 0 eV": 0.68, "0 to 0.3 eV": 1.12, "0 to 1.5 eV": 0.59}, "shares_at_the_fermi_level_percent": {"Cr 3d": 48, "Rh 4d": 27, "Pt 5d": 6, "the rest": 19}, "states_at_the_fermi_level_per_eV_per_atom_of_its_element": {"Cr 3d": 0.84, "Rh 4d": 0.63, "Pt 5d": 0.39}}, "ground_state": {"method": "r²SCAN", "program": "our DFT code", "energy_above_hull_meV_per_atom": 28, "magnetic_order": "antiferromagnetic"}, "notes_on_the_results": {"notes": ["Within 1.5 eV of the Fermi level the density of states, per eV and atom and averaged over about 0.1 eV, is highest (1.62) at −1.30 eV. Within 1.5 eV of the Fermi level it is lowest (0.030) at +1.25 eV."]}, "run_times": {"this_property": ["Our DFT code, r²SCAN single point with density of states (32 atoms, 112 k-points, 672-point k-mesh for the density of states, spin-polarised): 17 min on 16 vCPUs (Intel Xeon)."]}}